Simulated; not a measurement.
{"formula": "In8As7P", "space_group": "F-43m", "property": "Seebeck coefficient against doping and temperature", "of": {"carriers": "electrons"}, "method": {"name": "Boltzmann equation at a constant relaxation time, on r²SCAN's bands with spin–orbit coupling and without rVV10", "program": "The DFT code and BoltzTraP2 26.3.1", "known_error": "In our tests on 18 doped crystals with gaps under 1 eV in r²SCAN, it missed 76 measured coefficients by 24 μV/K in the median, and nine in ten by under 100."}, "notes": ["BoltzTraP2 interpolated the bands from 55 k-points that symmetry leaves distinct, and misses further points near the edges by about 3 meV.", "The undoped values hang on the gap, and the coefficient above all on the assumption that electrons and holes have the same relaxation time. At 300 K they hold only for a perfect crystal, since a real one's defects can outnumber so few carriers.", "Each mass is that of one parabolic band with as many electrons and the same conductivity or Seebeck coefficient. Those are of the electrons alone, and count the undoped crystal's own among them.", "While one sign of carrier conducts, the coefficient depends on how the relaxation time changes with energy, and not on its length. The second set of values has scattering in proportion to the density of states, which in doped crystals missed measurements by more, nearly always falling short, and sometimes had the wrong sign.", "Doping only moves the Fermi level in the static crystal's bands, which is crude at 10²¹ per cm³. Phonon drag and polarons are left out, and whether the crystal can be so doped or so heated isn't calculated."], "caution": "Some of these results are doubtful; see the notes after them.", "structure": {"cell": {"a": 12.114}, "sites": [["In", "16e", 0.1251, 0.1251, 0.1251], ["In", "16e", 0.6228, 0.6228, 0.6228], ["As", "4a", 0, 0, 0], ["As", "24g", 0.5004, 0.25, 0.25], ["P", "4b", 0.5, 0.5, 0.5]], "relaxed_in": "r²SCAN+rVV10", "starting_structure": "an ordered model of a disordered alloy, made by putting other elements into a structure from the Materials Project or the Crystallography Open Database and relaxing it with the learned potential PET-OMat"}, "values": {"net_doping_per_cm3": [1e+18, 1e+19, 1e+20, 1e+21], "seebeck_coefficient_microvolt_per_K": {"300 K": [-78, -33, null, null], "600 K": [-127, -65, null, null], "900 K": [-106, -95, null, null]}, "seebeck_coefficient_with_scattering_by_density_of_states_microvolt_per_K": {"300 K": [-15, 1, null, null], "600 K": [-50, -1, null, null], "900 K": [-51, -9, null, null]}, "conductivity_over_relaxation_time_1e18_per_ohm_m_s": {"300 K": [0.73, 3.7, null, null], "600 K": [0.76, 3.5, null, null], "900 K": [1.3, 3.4, null, null]}, "undoped_seebeck_coefficient_microvolt_per_K": {"300 K": -213, "600 K": -122, "900 K": -94}, "undoped_seebeck_coefficient_with_scattering_by_density_of_states_microvolt_per_K": {"300 K": -191, "600 K": -86, "900 K": -60}, "undoped_conductivity_over_relaxation_time_1e18_per_ohm_m_s": {"300 K": 0.051, "600 K": 0.45, "900 K": 1.2}, "undoped_carriers_of_each_sign_per_cm3": {"300 K": 4.2e+16, "600 K": 6.1e+17, "900 K": 2.2e+18}, "fermi_level_above_the_conduction_band_bottom_eV": {"300 K": [0.13, 0.38, null, null], "600 K": [0.12, 0.36, null, null], "900 K": [0.16, 0.34, null, null]}, "conductivity_mass_in_electron_masses": {"300 K": [0.039, 0.077, null, null], "600 K": [0.046, 0.079, null, null], "900 K": [0.062, 0.085, null, null]}, "seebeck_mass_in_electron_masses": {"300 K": [0.027, 0.05, null, null], "600 K": [0.031, 0.052, null, null], "900 K": [0.041, 0.054, null, null]}, "highest_power_factor_over_relaxation_time_1e10_W_per_m_K2_s": {"300 K": 0.46, "600 K": 1.5, "900 K": 3.2}, "doping_at_that_power_factor_per_cm3": {"300 K": 3e+17, "600 K": 6e+18, "900 K": 2e+19}, "seebeck_coefficient_at_that_power_factor_microvolt_per_K": {"300 K": -125, "600 K": -79, "900 K": -72}, "with_a_coefficient_of_at_least_100_microvolt_per_K": {"highest_power_factor_over_relaxation_time_1e10_W_per_m_K2_s": {"600 K": 1.5, "900 K": 3.0}, "doping_at_that_power_factor_per_cm3": {"600 K": 3e+18, "900 K": 8e+18}, "seebeck_coefficient_at_that_power_factor_microvolt_per_K": {"600 K": -101, "900 K": -101}}, "gap_of_these_bands_eV": 0.16}, "ground_state": {"method": "r²SCAN+rVV10", "program": "dft", "energy_above_hull_meV_per_atom": 2, "magnetic_order": "none"}, "notes_on_the_results": {"notes": ["The undoped crystal's own electrons and holes change the coefficient by 10 μV/K or more up to 10¹⁸ per cm³ at 600 K and up to 10¹⁸ at 900 K, and the second set's often at heavier doping and lower temperature too. Those values hang on the gap, and on giving electrons and holes the same relaxation time. r²SCAN usually makes a gap too narrow. HSE06 gives these bands a gap of 0.47 eV.", "The bands have a gap of 0.16 eV, against a gap of 0.26 eV without spin–orbit coupling.", "Within 0.3 eV of their bottom, the conduction bands have minima at Γ (one valley).", "A null Seebeck coefficient at one doping is where the Fermi level would lie over 0.5 eV beyond the gap, which wasn't calculated.", "The highest power factor is sought among the dopings of 10¹⁷ to 10²¹ per cm³ that give the coefficient the carriers' own sign, and leave the Fermi level within 0.5 eV of the gap. At 900 K it is still rising at one of those limits. At 600 and 900 K its coefficient is under 100 μV/K in size, so the carriers' own conduction of heat would leave a poor thermoelectric.", "The remaining notes are on the crystal's structure and ground state.", "In r²SCAN+rVV10, a gap as narrow as this crystal's is often half the real one, or less."]}, "run_times": {"this_property": ["r²SCAN single point, 2 runs (16 atoms): 9 s (3×3×3 k-mesh) and 18 s (5×5×5 k-mesh) on 4 vCPUs (AMD EPYC).", "r²SCAN single point with band energies (16 atoms, 4×4×4 k-mesh, bands at 32 k-points): 14 s on 16 vCPUs (AMD EPYC).", "r²SCAN single point with band energies, 2 runs (16 atoms, 4×4×4 k-mesh, bands at 2 k-points): 13 to 15 s each on 4 vCPUs (AMD EPYC).", "r²SCAN+SOC single point with band energies, 4 runs (16 atoms, 4×4×4 k-mesh): from 23 s (bands at 7 k-points) to 43 s (bands at 32 k-points) on 16 vCPUs (AMD EPYC), summing to 2.2 min.", "BoltzTraP2, band interpolation and Boltzmann transport (16 atoms, 26 bands, 55 irreducible k-points): 7 s on 4 vCPUs (AMD EPYC).", "BoltzTraP2, band interpolation and search for valleys (16 atoms, 26 bands, 55 irreducible k-points): 4 s on 4 vCPUs (AMD EPYC).", "Together these used 44 vCPU-minutes."]}}